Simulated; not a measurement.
{"formula": "C5H6N4O", "space_group": "P2_1/c", "property": "relaxed structure and formation energy", "method": {"name": "r²SCAN+rVV10", "program": "dft", "known_error": "On molecular and organic crystals with hydrogen in our tests, none with a Hubbard U, it put 14 formation energies 0.1 eV per atom below their measured enthalpies, and made volumes 5% too small, on average. Its competing phases and elements may have used any of our builds. Put on one zero, their energies agreed within 0.13 meV per atom in nine of ten, but about one magnetic run in fifty ended in another state."}, "notes": ["The hull is built from a list of measured and predicted phases of these elements, in the same method. Most of those were relaxed by a learned potential and then loosely by DFT, which in a few left the potential's cell as it was.", "The formation energy leaves out zero-point energy, which matters with so much hydrogen, and in our tests those of compounds rich in N–H bonds lay 0.06 to 0.19 eV per atom below their measured enthalpies.", "The cohesive energy is relative to free atoms, and not to free molecules.", "An organic compound can lie far above the hull and still keep, since its bonds change only over high barriers.", "The groups are judged by their atoms' distances, and leave out bonds to metals.", "A label such as C1 counts that element's sites, in the structure's order.", "The formation energy is relative to graphite, H₂ molecules, O₂ molecules and N₂ molecules.", "In a crystal of molecules, the gap in r²SCAN+rVV10 was typically 35 to 45% narrower than by G₀W₀ in our tests."], "caution": "Some of these results are doubtful; see the notes after them.", "structure": {"cell": {"a": 7.184, "b": 7.926, "c": 10.031, "beta": 100.6}, "sites": [["C", "4e", 0.0855, 0.1416, 0.3439], ["C", "4e", 0.1259, 0.2245, 0.9332], ["C", "4e", 0.2426, 0.2412, 0.5564], ["C", "4e", 0.2595, 0.5351, 0.9964], ["C", "4e", 0.3298, 0.7083, 0.0284], ["H", "4e", -0.0023, 0.1593, 0.2446], ["H", "4e", 0.0719, 0.0991, 0.9071], ["H", "4e", 0.2879, 0.1603, 0.1305], ["H", "4e", 0.293, 0.7236, 0.331], ["H", "4e", 0.3779, 0.5705, 0.4422], ["H", "4e", 0.4592, 0.0776, 0.7437], ["O", "4e", 0.4656, 0.5892, 0.6621], ["N", "4e", 0.1512, 0.5139, 0.8743], ["N", "4e", 0.2995, 0.6771, 0.4261], ["N", "4e", 0.3099, 0.0867, 0.5886], ["N", "4e", 0.4097, 0.7415, 0.1524]], "relaxed_in": "r²SCAN+rVV10", "before_relaxation": {"source": "a measured one from the Crystallography Open Database", "space_group": "P2_1/c", "cell": {"a": 7.407, "b": 8.016, "c": 10.22, "beta": 101.89}, "sites": [["C", "4e", 0.0875, 0.1406, 0.3462], ["C", "4e", 0.1283, 0.2287, 0.9348], ["C", "4e", 0.2425, 0.2368, 0.556], ["C", "4e", 0.2592, 0.5362, 0.9957], ["C", "4e", 0.3291, 0.7095, 0.0268], ["H", "4e", 0.0107, 0.1612, 0.2611], ["H", "4e", 0.0801, 0.12, 0.9133], ["H", "4e", 0.2743, 0.1756, 0.1191], ["H", "4e", 0.284, 0.719, 0.338], ["H", "4e", 0.369, 0.587, 0.443], ["H", "4e", 0.471, 0.071, 0.753], ["O", "4e", 0.4616, 0.5872, 0.6586], ["N", "4e", 0.1515, 0.5148, 0.8748], ["N", "4e", 0.3007, 0.6788, 0.4242], ["N", "4e", 0.3106, 0.0836, 0.5883], ["N", "4e", 0.4064, 0.7423, 0.1497]]}}, "values": {"formation_energy_eV_per_atom": -0.077, "energy_above_hull_meV_per_atom": 282, "cohesive_energy_eV_per_atom": 4.74, "band_gap_eV": 2.54, "gap_is_direct": false, "least_direct_gap_eV": 2.61, "density_g_per_cm3": 1.63, "volume_Å3_per_atom": 8.77, "magnetic_order": "none", "covalent_groups_of_non_metals_per_formula_unit": {"C5H6N4O": 1}, "dimensions_of_bonding": 0, "is_polar": false, "nearest_neighbours_Å": {"H–O": 1.0, "H–N": 1.01, "C–H": 1.08, "C–N": 1.3}, "neighbours": {"C1 and C3": "1 H at 1.09 Å, 1 N at 1.33 Å and 1 C at 1.38 to 1.39 Å (N–C–C 122°)", "C2": "1 H at 1.08 Å and 2 C at 1.38 and 1.39 Å (C–C–C 117°)", "C4 and C5": "2 N at 1.30 to 1.36 Å and 1 C at 1.48 Å", "H1, H2 and H3": "1 C at 1.08 to 1.09 Å", "H4": "1 N at 1.02 Å, facing 1 N at 2.12 Å (N–H···N 150°)", "H5": "1 N at 1.01 Å, facing 1 O at 2.10 Å (N–H···O 139°)", "H6": "1 O at 1.00 Å, facing 1 N at 1.72 Å (O–H···N 170°)", "O": "1 H at 1.00 Å and 1 N at 1.40 Å", "N1 and N3": "2 C at 1.33 to 1.34 Å (117° apart)", "N2": "2 H at 1.01 and 1.02 Å (112° apart) and 1 C at 1.36 Å", "N4": "1 C at 1.30 Å and 1 O at 1.40 Å (C–N–O 109°)"}, "lowest_mixture_of_other_formulas": [{"formula": "C3H6N6", "space_group": "P2_1/c", "share_of_atoms": 0.469, "formation_energy_eV_per_atom": -0.23}, {"formula": "NH4CH2O2N", "space_group": "Ibam", "share_of_atoms": 0.344, "formation_energy_eV_per_atom": -0.731, "structure_is_from": "the Materials Project"}, {"formula": "C", "share_of_atoms": 0.188}], "energy_above_that_mixture_meV_per_atom": 282}, "measured": ["Measured at 100 K: a = 7.407 Å, b = 8.016 Å, c = 10.220 Å and β = 101.89° (Acta Crystallographica E, 2014; COD 2239991). The relaxed volume is 5.5% smaller. In the measured cell, the relaxed fractional coordinates put every atom but H within 0.05 Å of its measured place, and every H within 0.19 Å. A measured place of H is often rough, above all where it was found with X-rays, which hardly see H and put it too near the atom that it is bonded to.", "Measured: volume 9.28 Å³/atom (100 K, diffraction).", "Measured: volume 9.53 Å³/atom (120 K, diffraction)."], "notes_on_the_results": {"notes": ["DFT reaches this structure both by itself and after a learned potential has taken the relaxation's first steps. No distortion of lower symmetry was looked for, except any that an order of spins or orbitals brings, so the crystal may be unstable against one.", "Its volume ends 5% smaller than in the measured structure from which it began. The calculation leaves out thermal and zero-point expansion.", "The strongest bonds, judged by their lengths, form separate C₅H₆ON₄ groups, and the shortest contact between those is H–N at 1.72 Å. Between atoms other than H it is O–N at 2.72 Å.", "Learned potentials relaxed some other structures of this formula and put them higher, and DFT didn't calculate them, so one may still be lower. The nearest is in space group P2_1, and is estimated to lie about 15 meV per atom higher.", "The relaxed crystal is itself among the listed phases, and the Materials Project or the COD lists a sample in its space group.", "No moments survive from a start with parallel spins.", "The band gap is indirect, from the zone-boundary point k = (0.5, 0.5, −0.5) to the zone-boundary point k = (0.5, 0, 0). The least direct gap lies at the zone-boundary point k = (0.5, 0, 0). Here k is in the reciprocal axes of the conventional cell."]}, "run_times": {"relaxation_and_ground_state": ["The learned potential PET-MAD, first guess at the structure, which DFT may not use (64 atoms): 27 s on 4 vCPUs (AMD EPYC).", "r²SCAN+rVV10 single point, 2 runs (64 atoms, 18 k-points, spin-polarised): 7 to 17 s each on 16 vCPUs.", "r²SCAN+rVV10 relaxation, 4 runs (64 atoms): from 11 s (24 k-points, 2 steps) to 42 s (12 k-points, 12 steps) on 16 vCPUs (Intel Xeon), summing to 2.0 min.", "r²SCAN+rVV10 single point with band energies, 2 runs (64 atoms, 24 k-points): 10 s (bands at 56 k-points) and 19 s (bands at 22 k-points) on 16 vCPUs.", "Together these used 48 vCPU-minutes."]}}